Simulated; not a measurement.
{"formula": "CsGaUO2(PO4)2", "space_group": "P-1", "property": "relaxed structure and formation energy", "method": {"name": "r²SCAN", "program": "dft", "known_error": "On compounds of Pa to Cm in our tests, with or without rVV10, it missed over 50 measured formation enthalpies by 0.07 to 0.08 eV per atom and 147 volumes by 2.2% on average."}, "notes": ["A learned potential took the relaxation's first steps, and DFT finished it. No distortion of lower symmetry was looked for, except any that an order of spins or orbitals brings, so the crystal may be unstable against one.", "The values with spin–orbit coupling rest on a further run, with no atom moved. All the others leave it out. With Pa to Cm we haven't tested the coupling's effect on the formation energy against measurement, and it can differ much between functionals and between programs.", "The hull is built from a list of measured and predicted phases of these elements, in the same method. Most of those were relaxed by a learned potential and then loosely by DFT, which in a few left the potential's cell as it was.", "In our tests the cohesive energies of Th to Cm missed by up to 1 eV per atom.", "A label such as P1 counts that element's sites, in the structure's order.", "Our list of phases has no other structure of this formula, so none was compared.", "Uranium has no stable isotope, so this crystal is radioactive.", "Where empty 5f levels set the gap, that in r²SCAN can be far narrower than a hybrid functional's, and we haven't tested it against measurement.", "With spin–orbit coupling a gap in r²SCAN is usually too narrow, so it needn't be nearer the real one than the gap without."], "structure": {"cell": {"a": 7.834, "b": 8.564, "c": 9.016, "alpha": 66.18, "beta": 70.22, "gamma": 83.58}, "sites": [["Cs", "2i", 0.1642, 0.1931, 0.4884], ["Ga", "2i", 0.2544, 0.9209, 0.012], ["U", "2i", 0.2848, 0.579, 0.6653], ["P", "2i", 0.027, 0.2356, 0.0566], ["P", "2i", 0.4578, 0.8266, 0.2833], ["O", "2i", 0.055, 0.7301, 0.7803], ["O", "2i", 0.0953, 0.0497, 0.1139], ["O", "2i", 0.1195, 0.7532, 0.027], ["O", "2i", 0.1319, 0.509, 0.5942], ["O", "2i", 0.1818, 0.3615, 0.9279], ["O", "2i", 0.2981, 0.8562, 0.4217], ["O", "2i", 0.3863, 0.0398, 0.7878], ["O", "2i", 0.41, 0.824, 0.1325], ["O", "2i", 0.4443, 0.6538, 0.7253], ["O", "2i", 0.4752, 0.3507, 0.6231]], "relaxed_in": "r²SCAN", "before_relaxation": {"source": "a measured one from the Crystallography Open Database", "space_group": "P-1", "cell": {"a": 7.777, "b": 8.504, "c": 8.911, "alpha": 66.64, "beta": 70.56, "gamma": 84}, "sites": [["Cs", "2i", 0.1631, 0.1874, 0.4908], ["Ga", "2i", 0.254, 0.9202, 0.0117], ["U", "2i", 0.2856, 0.5786, 0.6655], ["P", "2i", 0.0302, 0.2365, 0.0581], ["P", "2i", 0.4587, 0.827, 0.2841], ["O", "2i", 0.0525, 0.73, 0.7775], ["O", "2i", 0.0978, 0.0503, 0.1144], ["O", "2i", 0.1172, 0.7524, 0.0275], ["O", "2i", 0.1329, 0.5087, 0.592], ["O", "2i", 0.1848, 0.3614, 0.9304], ["O", "2i", 0.2987, 0.8571, 0.4219], ["O", "2i", 0.3847, 0.039, 0.7867], ["O", "2i", 0.4112, 0.8241, 0.1313], ["O", "2i", 0.444, 0.654, 0.728], ["O", "2i", 0.4752, 0.3508, 0.6229]]}}, "values": {"formation_energy_eV_per_atom": -2.672, "energy_above_hull_meV_per_atom": 0, "cohesive_energy_eV_per_atom": 5.62, "band_gap_eV": 2.72, "gap_is_direct": true, "least_direct_gap_eV": 2.72, "density_g_per_cm3": 4.23, "volume_Å3_per_atom": 17.35, "magnetic_order": "none", "formation_energy_with_spin_orbit_eV_per_atom": -2.679, "band_gap_with_spin_orbit_eV": 2.43, "least_direct_gap_with_spin_orbit_eV": 2.43, "dimensions_of_bonding": 3, "is_polar": false, "nearest_neighbours_Å": {"P–O": 1.52, "U–O": 1.78, "Ga–O": 1.81, "Cs–O": 3.11}, "neighbours": {"Cs": "8 O at 3.11 to 3.47 Å [1 more O at 3.65 Å]", "Ga": "4 O (1 at 1.81, 1 at 1.82 and 2 at 1.83 Å) [GaO₄ tetrahedron, angles 106 to 114°]", "U": "7 O (2 at 1.78 to 1.79 and 5 at 2.28 to 2.52 Å, the nearest two 177° apart) [distorted UO₇ pentagonal bipyramid]", "P1 and P2": "4 O at 1.52 to 1.56 Å", "O1": "1 P at 1.53 Å, 1 U at 2.30 Å and 1 Cs at 3.25 Å", "O2 and O7": "1 P at 1.55 to 1.56 Å, 1 Ga at 1.83 Å (P–O–Ga 128 to 137°) and 1 Cs at 3.36 to 3.44 Å", "O3 and O8": "1 P at 1.54 to 1.55 Å and 1 Ga at 1.81 to 1.82 Å (P–O–Ga 130 to 140°)", "O4": "1 U at 1.79 Å and 2 Cs at 3.17 and 3.28 Å", "O5": "1 P at 1.52 Å and 1 U at 2.28 Å", "O6": "1 P at 1.52 Å, 1 U at 2.48 Å and 2 Cs at 3.18 and 3.47 Å", "O9": "1 U at 1.78 Å and 1 Cs at 3.11 Å", "O10": "1 P at 1.54 Å and 2 U at 2.40 and 2.52 Å"}, "lowest_mixture_of_other_formulas": [{"formula": "CsUO2(PO4)", "space_group": "P4/nmm", "share_of_atoms": 0.6, "formation_energy_eV_per_atom": -2.901, "structure_is_from": "our own calculations"}, {"formula": "GaPO4", "space_group": "P3_121", "share_of_atoms": 0.4, "formation_energy_eV_per_atom": -2.312, "structure_is_from": "the Materials Project"}], "energy_above_that_mixture_meV_per_atom": -7}, "measured": ["Measured at 193 K: a = 7.777 Å, b = 8.504 Å, c = 8.911 Å, α = 66.64°, β = 70.56° and γ = 84.00° (Shvareva et al., Inorganic Chemistry, 2004; COD 4308369). The relaxed volume is 2.1% larger. In the measured cell, the relaxed fractional coordinates put every atom within 0.05 Å of its measured place.", "Measured: volume 17.00 Å³/atom (193 K, diffraction)."], "notes_on_the_results": {"notes": ["Through its 4 O, Ga shares corners with 4 P. Through its 7 O, U shares edges with 1 U and 1 P, and corners with 3 P. Through its 4 O, P1 shares corners with 2 Ga and 2 U. Through its 4 O, P2 shares an edge with 1 U, and corners with 2 Ga and 1 U. That count leaves out Cs.", "The formation energy is relative to bcc Cs, α-Ga, α-U, black P (measured enthalpies usually start from red P or else from white P, which lies higher) and O₂ molecules.", "The relaxed crystal is itself among the listed phases, one from the Materials Project, and the Materials Project or the COD lists a sample in its space group.", "No moments survive from a start with parallel spins.", "The band gap is direct, at the zone-boundary point k = (0, 0.5, 0.5). The conduction bands are as low at the zone-boundary point k = (0.5, −0.5, 0), to within 0.01 eV. Here k is in the reciprocal axes of the conventional cell."]}, "run_times": {"relaxation_and_ground_state": ["The learned potential PET-OMat, first guess at the structure, which DFT may not use (30 atoms): 16 s on 4 vCPUs (AMD EPYC).", "r²SCAN single point, 2 runs (30 atoms): 22 s (80 k-points) and 53 s (18 k-points, spin-polarised) on 16 vCPUs (AMD EPYC).", "r²SCAN single point (30 atoms, 12 k-points): 37 s on 4 vCPUs (AMD EPYC).", "r²SCAN relaxation (30 atoms, 18 k-points, 10 steps): 86 s on 16 vCPUs (AMD EPYC).", "r²SCAN single point with band energies, 2 runs (30 atoms, 3×3×3 k-mesh): 27 s (bands at 45 k-points) and 34 s (bands at 89 k-points) on 16 vCPUs (AMD EPYC).", "r²SCAN+SOC single point with band energies, 2 runs (30 atoms, 12 k-points): 2.1 min (bands at 14 k-points) and 50 min (with a search for the band edges over many further k-points) on 16 vCPUs (AMD EPYC).", "Together these used 15 vCPU-hours."]}}